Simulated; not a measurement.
{"formula": "RbGaCr2O8", "space_group": "C2/m", "property": "Bader charges", "method": {"name": "r²SCAN, with Bader's analysis of the density", "program": "our DFT code", "known_error": "In our tests on over 100 crystals, our DFT code's and VASP's mean charges of an element differed by 0.01 e in the median, and by about 0.3 e at most, in perchlorates, where our DFT code's match a calculation with all the electrons."}, "notes": ["Sites are numbered by element in the order of the structure's list, and are given only where an element's atoms differ by 0.05 e or more.", "A Bader charge is not an oxidation state: in a salt it's usually smaller, and in an alloy it also counts how the atoms share the space.", "Our own script averages the atoms' charges, and gives any maximum of the density on a bond between two like atoms of a non-metal or metalloid to those atoms.", "The remaining notes are on the crystal's structure and ground state.", "In a chromate or an alkali metal's vanadate, the gap in r²SCAN can be too wide, as four were by 15 to 23% in our tests."], "structure": {"cell": {"a": 8.59, "b": 5.442, "c": 8.035, "beta": 95.94}, "sites": [["Rb", "2a", 0, 0, 0], ["Ga", "2c", 0, 0, 0.5], ["Cr", "4i", 0.3771, 0, 0.695], ["O", "4i", 0.2278, 0, 0.5518], ["O", "4i", 0.3231, 0, 0.8794], ["O", "8j", 0.0159, 0.2491, 0.327]], "relaxed_in": "r²SCAN", "starting_structure": "a calculated one from the Materials Cloud three-dimensional crystals database, as copied in the data set Massive Atomic Diversity"}, "values": {"mean_charges_e": {"Rb": 0.91, "Ga": 2.1, "Cr": 2.22, "O": -0.93}, "charges_of_unlike_sites_e": {"O1": -0.92, "O2": -0.81, "O3": -1.0}, "mean_basin_volumes_Å3": {"Rb": 26.1, "Ga": 6.8, "Cr": 7.3, "O": 16.4}}, "ground_state": {"method": "r²SCAN", "program": "our DFT code", "energy_above_hull_meV_per_atom": 0, "magnetic_order": "none"}, "notes_on_the_results": {"notes": ["The basins leave out 4% of the cell, where the density is under 0.001 electrons per bohr³."]}, "run_times": {"this_property": ["Our DFT code, r²SCAN single point with Bader charges (12 atoms, 240 k-points): 23 s on 4 vCPUs (AMD EPYC)."]}}